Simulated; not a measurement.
{"formula": "C13H20O2", "space_group": "Cc", "property": "orbital make-up of the electronic states", "method": {"name": "r²SCAN+rVV10, with Löwdin's projections of the states", "program": "our DFT code", "known_error": "In our tests on 61 crystals, our DFT code and VASP agreed within 0.05 eV on a centre and 1 point on a share nine times in ten, but another choice of orbitals often changes a share by 10 to 60% of itself, and typically moves a centre by 0.1 eV, or by 0.3 for an early metal's d and 0.7 for a metal's p."}, "notes": ["Our DFT code projects the states on free atoms' orbitals, made orthogonal by Löwdin's method, and our own script averages over energy, so counts and shares are approximate.", "A shell's centre is the mean energy of the middle 80% of its filled states, over all its element's atoms, and its marks are the means around their 10% and 90% points. Its count includes its share of the bonds, so a formally empty shell has one too.", "What a shell has below the lowest energy that is counted, as in the 2s bands of N, O and F, is left out, so its count can be short.", "Energies are from the valence-band top, and states are counted down to −12 eV. A shell may have gaps between its marks, so its centre is a mean and needn't be a level. Weight in a distant band can pull a mark far out, and the centre too.", "The shares of the highest filled and the lowest empty state are means over any states that are degenerate with them. Those within 0.3 eV can differ, since a flatter band nearby can outweigh that state.", "The rest of the states lies in shells that aren't named, such as most elements' outer s, or in no orbital, as between the atoms.", "The remaining notes are on the crystal's structure and ground state.", "In a crystal of molecules, the gap in r²SCAN+rVV10 was typically 35 to 45% narrower than by G₀W₀ in our tests."], "structure": {"cell": {"a": 7.607, "b": 15.07, "c": 10.067, "beta": 95.94}, "sites": [["C", "4a", 0, 0.0128, 0], ["C", "4a", 0.0161, 0.1925, 0.8211], ["C", "4a", 0.0331, 0.1528, 0.1276], ["C", "4a", 0.0758, 0.3888, 0.347], ["C", "4a", 0.082, 0.0577, 0.103], ["C", "4a", 0.089, 0.4677, 0.9815], ["C", "4a", 0.1736, 0.4441, 0.4572], ["C", "4a", 0.2087, 0.3815, 0.5785], ["C", "4a", 0.2255, 0.0191, 0.1976], ["C", "4a", 0.3235, 0.222, 0.5613], ["C", "4a", 0.3612, 0.3196, 0.5418], ["C", "4a", 0.3588, 0.4471, 0.4048], ["C", "4a", 0.3716, 0.3461, 0.3942], ["H", "4a", 0.0344, 0.0563, 0.485], ["H", "4a", 0.0391, 0.4278, 0.2566], ["H", "4a", 0.0764, 0.4273, 0.8907], ["H", "4a", 0.0896, 0.3441, 0.5947], ["H", "4a", 0.145, 0.1738, 0.8702], ["H", "4a", 0.1687, 0.4303, 0.0591], ["H", "4a", 0.1913, 0.2522, 0.179], ["H", "4a", 0.1911, 0.0205, 0.3006], ["H", "4a", 0.2033, 0.2021, 0.4997], ["H", "4a", 0.2487, 0.4188, 0.67], ["H", "4a", 0.2529, 0.0495, 0.672], ["H", "4a", 0.3048, 0.2091, 0.6657], ["H", "4a", 0.3465, 0.0582, 0.1963], ["H", "4a", 0.3527, 0.4787, 0.3064], ["H", "4a", 0.4329, 0.1811, 0.535], ["H", "4a", 0.4579, 0.1435, 0.8784], ["H", "4a", 0.4568, 0.0236, 0.5127], ["H", "4a", 0.5088, 0.2351, 0.319], ["H", "4a", 0.5051, 0.3415, 0.7329], ["H", "4a", 0.5023, 0.3316, 0.2182], ["O", "4a", 0.1809, 0.2074, 0.1085], ["O", "4a", 0.2032, 0.3223, 0.3193]], "relaxed_in": "r²SCAN+rVV10", "starting_structure": "a measured one from the Crystallography Open Database"}, "values": {"filled_shells": {"C 2p": {"electrons_per_atom": 2.9, "centre_eV": -4.47, "lower_mark_eV": -8.4, "upper_mark_eV": -1.5}, "H 1s": {"electrons_per_atom": 0.7, "centre_eV": -4.89, "lower_mark_eV": -9.8, "upper_mark_eV": -2.1}, "O 2p": {"electrons_per_atom": 4.7, "centre_eV": -3.49, "lower_mark_eV": -8.1, "upper_mark_eV": -0.5}}, "shares_within_0.3_eV_of_the_valence_band_top_percent": {"C 2p": 55, "O 2p": 31, "H 1s": 13, "the rest": 2}, "shares_within_0.3_eV_of_the_conduction_band_bottom_percent": {"C 2p": 70, "H 1s": 15, "O 2p": 2, "the rest": 14}, "shares_of_the_highest_filled_state_percent": {"C 2p": 67, "O 2p": 20, "H 1s": 12, "the rest": 1}, "shares_of_the_lowest_empty_state_percent": {"C 2p": 76, "H 1s": 12, "O 2p": 2, "the rest": 10}}, "ground_state": {"method": "r²SCAN+rVV10", "program": "our DFT code", "energy_above_hull_meV_per_atom": 128, "magnetic_order": "none"}, "run_times": {"this_property": ["Our DFT code, r²SCAN+rVV10 single point with density of states (70 atoms, 48 k-points, 384-point k-mesh for the density of states): 4.2 min on 16 vCPUs (AMD EPYC)."]}}